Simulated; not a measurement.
{"formula": "Ti10Nb4Ga", "space_group": "C2/m", "property": "magnetic ground state among collinear orders", "method": {"name": "r²SCAN", "program": "dft", "known_error": "On metals with no moment on V to Ni or in an f shell in our tests, it told rightly whether a magnet has a net moment or is an antiferromagnet in 4 of 7, gave moments to 7 of 18 that have no magnetic order, and made weak magnets' moments several times too large. Its competing phases and elements may have used any of our builds. Put on one zero, their energies agreed within 0.13 meV per atom in nine of ten, but about one magnetic run in fifty ended in another state."}, "notes": ["The moments are spins alone, and a site's is that within a sphere whose radius is about 0.4 of its atom's shortest bond.", "A label such as Ti1 counts that element's sites, in the structure's order.", "r²SCAN can give a metal moments that are too large, or that the real one lacks, and can choose the wrong order."], "caution": "Some of these results are doubtful; see the notes after them.", "values": {"magnetic_order": "antiferromagnetic", "kind_of_order_is_decided_in_this_method": true, "net_moment_μB_per_formula_unit": 0.0, "site_moments_μB": {"Ti1": [0.89, -0.89], "Ti2": [0.03, -0.03], "Ti3": [0.71, -0.71], "Ti4": [1.11, -1.11], "Ti5": [0.77, -0.77], "Nb1": [0.13, -0.13], "Nb2": [0.25, -0.25], "Ga": [0.08, -0.08]}, "list_of_orders": [{"order": "the ground state's order (spins opposed in all of the Ti3–Ti5 pairs at 2.80 Å, none of the Ti1–Ti3 pairs at 2.86 Å and all of the Ti3–Ti3 pairs at 2.89 Å)", "energy_meV_per_magnetic_atom": -28}, {"order": "spins opposed in none of the Ti1–Ti3 pairs at 2.86 Å and all of the Ti3–Ti3 pairs at 2.89 Å (0.7 to 1.1 μB on only 3/4 of the Ti)", "energy_meV_per_magnetic_atom": -4.7}, {"order": "spins opposed in all of the Ti3–Ti5 pairs at 2.80 Å, all of the Ti1–Ti3 pairs at 2.86 Å and none of the Ti3–Ti3 pairs at 2.89 Å", "energy_meV_per_magnetic_atom": 0}]}, "structure": {"cell": {"a": 13.857, "b": 4.598, "c": 8.525, "beta": 105.55}, "sites": [["Ti", "4i", 0.0704, 0, 0.3994], ["Ti", "4i", 0.1326, 0, 0.7959], ["Ti", "4i", 0.2702, 0, 0.6063], ["Ti", "4i", 0.3311, 0, 0.995], ["Ti", "4i", 0.469, 0, 0.7988], ["Nb", "4i", 0.2058, 0, 0.2004], ["Nb", "4i", 0.4026, 0, 0.4051], ["Ga", "2a", 0, 0, 0]], "relaxed_in": "r²SCAN", "starting_structure": "a calculated one from the Alexandria database"}, "ground_state": {"method": "r²SCAN", "program": "dft", "energy_above_hull_meV_per_atom": 68}, "notes_on_the_results": {"notes": ["By their coarse meshes of k-points, the list's energies can be several meV off.", "The crystal's relaxation began in space group P-1 with 15 atoms in the primitive cell, and ended within 0.03 Å of the higher symmetry of space group C2/m.", "Spins are opposed in all of the Ti3–Ti5 pairs at 2.80 Å and in none of the Ti1–Ti5 pairs at 2.82 Å.", "This is the lowest state found from 72 collinear starts. The list's distances and energies, per magnetic atom, are from rougher runs with fewer k-points, on one structure close to the final one. With the two compared states relaxed and with the full k-points, this state lies 21 meV per magnetic atom below the state that parallel spins led to. Some spins of a parallel start turned over by themselves, so there is no relaxed parallel state to compare with. The atoms that count as magnetic here are 4/5 of the Ti."]}}